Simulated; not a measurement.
{"material": "amorphous In₀.₅Ta₀.₅O₁.₇₁N₀.₁₉ on 4H-SiC", "family": "amorphous insulators on GaN and silicon carbide", "design": {"channel": "4H-SiC", "host": "In", "guest": "Ta", "share": 0.5, "nitrogen": 0.1}, "what": "one periodic stack of amorphous In₀.₅Ta₀.₅O₁.₇₁N₀.₁₉ and 4H-SiC(0001), with two interfaces", "formula": "In17Ta17C120H24N8O68Si120", "method": "Quenched from the melt with the learned potential PET-MAD, and partly relaxed in r²SCAN with the channel's inner planes held. The barriers use this stack's line-up, HSE06 edges for the channel, and dielectric-dependent PBE0 edges for the vibrating glass. The channel is two mirrored halves, whose backs are capped with hydrogen and face each other across a gap.", "check_against_measurements": {"summary": "Barriers for holes were compared with 18 photoemission values from three groups, mostly of simple oxides on GaN. A change of insulator within one group's values was 0.63 eV off, against 1.03 eV for predicting no change, but among the metal oxides alone it was hardly better than predicting no change. Barriers for electrons failed the same check (1.6 eV off, no better than no change), and oxynitrides, the interface's own dipole and the other properties are unchecked.", "properties": {"barrier for holes": {"bar": "missed, with an error in a change of 0.63 eV, where 0.5 was allowed and predicting no change gives 1.03", "least_change_taken_as_resolved": "0.65 eV"}}, "failed": {"barrier for electrons": "an error in a change of 1.63 eV, against a bar of 0.50 and 1.60 for predicting no change"}}, "caveats": ["By our own rule, a cell is partly crystallised if its cations' strongest Bragg peak is over half a perfect crystal's. Glassy ones have 0.15 to 0.4 of it, and some lie between.", "The hybrid's gaps of these glasses can miss those of real films by about 2 eV either way. Silica's is 9.9 eV against a measured 8.9 (Afanas'ev and Stesmans, 2000), and MgO's barriers on GaN are 2.3 eV for holes and 0.1 for electrons, against a measured 1.2 and 2.8 (Supardan and colleagues, 2019)."], "caution": "Some of these results are doubtful; see the notes after them.", "quench_ps": 13.8, "partly_crystallised": false, "strongest_bragg_peak_of_the_cations": 0.318, "barriers_ev": {"electrons": -0.6, "holes": 1.61}, "r2scan_gap_at_one_k_point_ev": 0.034, "largest_force_left_ev_angstrom": 0.666, "structure_from_learned_potential": {"lattice_angstrom": [[9.228, 5.328, 0.0], [-9.228, 5.328, 0.0], [0.0, 0.0, 45.186]], "sites_fractional": [["Si", 0.9982, 0.5086, 0.606], ["Si", 0.1665, 0.8384, 0.6082], ["Si", 0.9927, 0.9977, 0.6079], ["Si", 0.1656, 0.3407, 0.6075], ["Si", 0.331, 0.6729, 0.6069], ["Si", 0.3317, 0.1682, 0.6059], ["Si", 0.4969, 0.5016, 0.6065], ["Si", 0.6607, 0.8337, 0.6073], ["Si", 0.4973, 0.0011, 0.6064], ["Si", 0.6659, 0.3332, 0.6056], ["Si", 0.8284, 0.6649, 0.6074], ["Si", 0.8321, 0.1681, 0.6078], ["C", 0.1659, 0.6736, 0.5924], ["C", 0.3314, 0.0019, 0.5924], ["C", 0.1632, 0.1687, 0.5937], ["C", 0.3323, 0.5042, 0.5927], ["C", 0.4977, 0.8366, 0.5922], ["C", 0.4979, 0.3349, 0.5925], ["C", 0.6641, 0.6678, 0.593], ["C", 0.8297, 0.001, 0.593], ["C", 0.6655, 0.1659, 0.5928], ["C", 0.8295, 0.502, 0.5917], ["C", 0.9971, 0.8327, 0.5939], ["C", 0.9973, 0.3368, 0.5932], ["Si", 0.1667, 0.6684, 0.5511], ["Si", 0.3326, 0.9997, 0.5508], ["Si", 0.1657, 0.167, 0.5515], ["Si", 0.3331, 0.5007, 0.5511], ["Si", 0.4997, 0.834, 0.5509], ["Si", 0.4995, 0.3337, 0.5508], ["Si", 0.6664, 0.6669, 0.5512], ["Si", 0.8327, 0.0003, 0.5514], ["Si", 0.6667, 0.1661, 0.551], ["Si", 0.8327, 0.5006, 0.5507], ["Si", 0.9995, 0.8328, 0.5516], ["Si", 0.9994, 0.3336, 0.5514], ["C", 0.1667, 0.5, 0.5369], ["C", 0.3333, 0.8333, 0.5369], ["C", 0.1667, 1.0, 0.5369], ["C", 0.3333, 0.3333, 0.5369], ["C", 0.5, 0.6667, 0.5369], ["C", 0.5, 0.1667, 0.5369], ["C", 0.6667, 0.5, 0.5369], ["C", 0.8333, 0.8333, 0.5369], ["C", 0.6667, 1.0, 0.5369], ["C", 0.8333, 0.3333, 0.5369], ["C", 0.0, 0.6667, 0.5369], ["C", 0.0, 0.1667, 0.5369], ["Si", 0.1667, 0.5, 0.495], ["Si", 0.3333, 0.8333, 0.495], ["Si", 0.1667, 1.0, 0.495], ["Si", 0.3333, 0.3333, 0.495], ["Si", 0.5, 0.6667, 0.495], ["Si", 0.5, 0.1667, 0.495], ["Si", 0.6667, 0.5, 0.495], ["Si", 0.8333, 0.8333, 0.495], ["Si", 0.6667, 1.0, 0.495], ["Si", 0.8333, 0.3333, 0.495], ["Si", 0.0, 0.6667, 0.495], ["Si", 0.0, 0.1667, 0.495], ["C", 0.1667, 0.6667, 0.4811], ["C", 0.3333, 0.0, 0.4811], ["C", 0.1667, 0.1667, 0.4811], ["C", 0.3333, 0.5, 0.4811], ["C", 0.5, 0.8333, 0.4811], ["C", 0.5, 0.3333, 0.4811], ["C", 0.6667, 0.6667, 0.4811], ["C", 0.8333, 0.0, 0.4811], ["C", 0.6667, 0.1667, 0.4811], ["C", 0.8333, 0.5, 0.4811], ["C", 0.0, 0.8333, 0.4811], ["C", 0.0, 0.3333, 0.4811], ["Si", 0.1667, 0.6667, 0.4393], ["Si", 0.3333, 0.0, 0.4393], ["Si", 0.1667, 0.1667, 0.4393], ["Si", 0.3333, 0.5, 0.4393], ["Si", 0.5, 0.8333, 0.4393], ["Si", 0.5, 0.3333, 0.4393], ["Si", 0.6667, 0.6667, 0.4393], ["Si", 0.8333, 0.0, 0.4393], ["Si", 0.6667, 0.1667, 0.4393], ["Si", 0.8333, 0.5, 0.4393], ["Si", 0.0, 0.8333, 0.4393], ["Si", 0.0, 0.3333, 0.4393], ["C", 1.0, 0.5, 0.4255], ["C", 0.1667, 0.8333, 0.4255], ["C", 0.0, 0.0, 0.4255], ["C", 0.1667, 0.3333, 0.4255], ["C", 0.3333, 0.6667, 0.4255], ["C", 0.3333, 0.1667, 0.4255], ["C", 0.5, 0.5, 0.4255], ["C", 0.6667, 0.8333, 0.4255], ["C", 0.5, 1.0, 0.4255], ["C", 0.6667, 0.3333, 0.4255], ["C", 0.8333, 0.6667, 0.4255], ["C", 0.8333, 0.1667, 0.4255], ["Si", 1.0, 0.5, 0.3836], ["Si", 0.1667, 0.8333, 0.3836], ["Si", 0.0, 0.0, 0.3836], ["Si", 0.1667, 0.3333, 0.3836], ["Si", 0.3333, 0.6667, 0.3836], ["Si", 0.3333, 0.1667, 0.3836], ["Si", 0.5, 0.5, 0.3836], ["Si", 0.6667, 0.8333, 0.3836], ["Si", 0.5, 1.0, 0.3836], ["Si", 0.6667, 0.3333, 0.3836], ["Si", 0.8333, 0.6667, 0.3836], ["Si", 0.8333, 0.1667, 0.3836], ["C", 0.1667, 0.6667, 0.3696], ["C", 0.3333, 0.0, 0.3696], ["C", 0.1667, 0.1667, 0.3696], ["C", 0.3333, 0.5, 0.3696], ["C", 0.5, 0.8333, 0.3696], ["C", 0.5, 0.3333, 0.3696], ["C", 0.6667, 0.6667, 0.3696], ["C", 0.8333, 0.0, 0.3696], ["C", 0.6667, 0.1667, 0.3696], ["C", 0.8333, 0.5, 0.3696], ["C", 0.0, 0.8333, 0.3696], ["C", 0.0, 0.3333, 0.3696], ["H", 0.1667, 0.6667, 0.346], ["H", 0.3333, 0.0, 0.346], ["H", 0.1667, 0.1667, 0.346], ["H", 0.3333, 0.5, 0.346], ["H", 0.5, 0.8333, 0.346], ["H", 0.5, 0.3333, 0.346], ["H", 0.6667, 0.6667, 0.346], ["H", 0.8333, 0.0, 0.346], ["H", 0.6667, 0.1667, 0.346], ["H", 0.8333, 0.5, 0.346], ["H", 0.0, 0.8333, 0.346], ["H", 0.0, 0.3333, 0.346], ["Si", 0.0003, 0.5013, 0.999], ["Si", 0.1673, 0.8365, 0.9993], ["Si", 0.0006, 0.0006, 0.9996], ["Si", 0.1683, 0.3355, 0.9982], ["Si", 0.3391, 0.6706, 0.9995], ["Si", 0.3331, 0.1659, 0.0005], ["Si", 0.5031, 0.5035, 0.9998], ["Si", 0.6661, 0.8338, 0.0003], ["Si", 0.5009, 0.0005, 0.9992], ["Si", 0.6674, 0.3333, 0.9986], ["Si", 0.8331, 0.6657, 0.9988], ["Si", 0.8336, 0.1714, 0.9989], ["C", 0.1687, 0.6692, 0.0128], ["C", 0.3333, 0.9998, 0.0144], ["C", 0.1664, 0.1685, 0.0139], ["C", 0.3343, 0.5007, 0.0137], ["C", 0.5017, 0.8355, 0.015], ["C", 0.5005, 0.3344, 0.0134], ["C", 0.669, 0.6683, 0.0146], ["C", 0.8345, 0.003, 0.013], ["C", 0.6668, 0.1678, 0.014], ["C", 0.8339, 0.5003, 0.0141], ["C", 0.9996, 0.8335, 0.0138], ["C", 0.0025, 0.3358, 0.0135], ["Si", 0.167, 0.6672, 0.0549], ["Si", 0.3333, 0.9996, 0.0555], ["Si", 0.1665, 0.1673, 0.0553], ["Si", 0.3334, 0.4999, 0.0552], ["Si", 0.5002, 0.8338, 0.0557], ["Si", 0.5004, 0.3336, 0.0551], ["Si", 0.6672, 0.6668, 0.0555], ["Si", 0.8335, 0.0007, 0.055], ["Si", 0.6667, 0.167, 0.0552], ["Si", 0.8333, 0.4999, 0.0552], ["Si", 0.9997, 0.833, 0.0553], ["Si", 0.0005, 0.3338, 0.0551], ["C", 0.1667, 0.5, 0.0695], ["C", 0.3333, 0.8333, 0.0695], ["C", 0.1667, 1.0, 0.0695], ["C", 0.3333, 0.3333, 0.0695], ["C", 0.5, 0.6667, 0.0695], ["C", 0.5, 0.1667, 0.0695], ["C", 0.6667, 0.5, 0.0695], ["C", 0.8333, 0.8333, 0.0695], ["C", 0.6667, 1.0, 0.0695], ["C", 0.8333, 0.3333, 0.0695], ["C", 0.0, 0.6667, 0.0695], ["C", 0.0, 0.1667, 0.0695], ["Si", 0.1667, 0.5, 0.1114], ["Si", 0.3333, 0.8333, 0.1114], ["Si", 0.1667, 1.0, 0.1114], ["Si", 0.3333, 0.3333, 0.1114], ["Si", 0.5, 0.6667, 0.1114], ["Si", 0.5, 0.1667, 0.1114], ["Si", 0.6667, 0.5, 0.1114], ["Si", 0.8333, 0.8333, 0.1114], ["Si", 0.6667, 1.0, 0.1114], ["Si", 0.8333, 0.3333, 0.1114], ["Si", 0.0, 0.6667, 0.1114], ["Si", 0.0, 0.1667, 0.1114], ["C", 0.1667, 0.6667, 0.1254], ["C", 0.3333, 0.0, 0.1254], ["C", 0.1667, 0.1667, 0.1254], ["C", 0.3333, 0.5, 0.1254], ["C", 0.5, 0.8333, 0.1254], ["C", 0.5, 0.3333, 0.1254], ["C", 0.6667, 0.6667, 0.1254], ["C", 0.8333, 0.0, 0.1254], ["C", 0.6667, 0.1667, 0.1254], ["C", 0.8333, 0.5, 0.1254], ["C", 0.0, 0.8333, 0.1254], ["C", 0.0, 0.3333, 0.1254], ["Si", 0.1667, 0.6667, 0.1672], ["Si", 0.3333, 0.0, 0.1672], ["Si", 0.1667, 0.1667, 0.1672], ["Si", 0.3333, 0.5, 0.1672], ["Si", 0.5, 0.8333, 0.1672], ["Si", 0.5, 0.3333, 0.1672], ["Si", 0.6667, 0.6667, 0.1672], ["Si", 0.8333, 0.0, 0.1672], ["Si", 0.6667, 0.1667, 0.1672], ["Si", 0.8333, 0.5, 0.1672], ["Si", 0.0, 0.8333, 0.1672], ["Si", 0.0, 0.3333, 0.1672], ["C", 1.0, 0.5, 0.181], ["C", 0.1667, 0.8333, 0.181], ["C", 0.0, 0.0, 0.181], ["C", 0.1667, 0.3333, 0.181], ["C", 0.3333, 0.6667, 0.181], ["C", 0.3333, 0.1667, 0.181], ["C", 0.5, 0.5, 0.181], ["C", 0.6667, 0.8333, 0.181], ["C", 0.5, 1.0, 0.181], ["C", 0.6667, 0.3333, 0.181], ["C", 0.8333, 0.6667, 0.181], ["C", 0.8333, 0.1667, 0.181], ["Si", 1.0, 0.5, 0.2229], ["Si", 0.1667, 0.8333, 0.2229], ["Si", 0.0, 0.0, 0.2229], ["Si", 0.1667, 0.3333, 0.2229], ["Si", 0.3333, 0.6667, 0.2229], ["Si", 0.3333, 0.1667, 0.2229], ["Si", 0.5, 0.5, 0.2229], ["Si", 0.6667, 0.8333, 0.2229], ["Si", 0.5, 1.0, 0.2229], ["Si", 0.6667, 0.3333, 0.2229], ["Si", 0.8333, 0.6667, 0.2229], ["Si", 0.8333, 0.1667, 0.2229], ["C", 0.1667, 0.6667, 0.2368], ["C", 0.3333, 0.0, 0.2368], ["C", 0.1667, 0.1667, 0.2368], ["C", 0.3333, 0.5, 0.2368], ["C", 0.5, 0.8333, 0.2368], ["C", 0.5, 0.3333, 0.2368], ["C", 0.6667, 0.6667, 0.2368], ["C", 0.8333, 0.0, 0.2368], ["C", 0.6667, 0.1667, 0.2368], ["C", 0.8333, 0.5, 0.2368], ["C", 0.0, 0.8333, 0.2368], ["C", 0.0, 0.3333, 0.2368], ["H", 0.1667, 0.6667, 0.2605], ["H", 0.3333, 0.0, 0.2605], ["H", 0.1667, 0.1667, 0.2605], ["H", 0.3333, 0.5, 0.2605], ["H", 0.5, 0.8333, 0.2605], ["H", 0.5, 0.3333, 0.2605], ["H", 0.6667, 0.6667, 0.2605], ["H", 0.8333, 0.0, 0.2605], ["H", 0.6667, 0.1667, 0.2605], ["H", 0.8333, 0.5, 0.2605], ["H", 0.0, 0.8333, 0.2605], ["H", 0.0, 0.3333, 0.2605], ["O", 0.896, 0.403, 0.854], ["Ta", 0.6747, 0.2209, 0.7097], ["Ta", 0.1759, 0.3582, 0.9187], ["Ta", 0.817, 0.3204, 0.9336], ["In", 0.8279, 0.5446, 0.7391], ["In", 0.3659, 0.2281, 0.8817], ["O", 0.0145, 0.9999, 0.9637], ["In", 0.6463, 0.4649, 0.6669], ["O", 0.1583, 0.8443, 0.9629], ["O", 0.4005, 0.9933, 0.8084], ["O", 0.0172, 0.7094, 0.7099], ["In", 0.9905, 0.3718, 0.6666], ["O", 0.6596, 0.6646, 0.9171], ["O", 0.0932, 0.7575, 0.8435], ["O", 0.7504, 0.5388, 0.8219], ["O", 0.8345, 0.1693, 0.6448], ["O", 0.4954, 0.3664, 0.9127], ["O", 0.6708, 0.158, 0.819], ["N", 0.7115, 0.6467, 0.7646], ["O", 0.1715, 0.3387, 0.9622], ["Ta", 0.5261, 0.5783, 0.7324], ["O", 0.5175, 0.518, 0.9641], ["O", 0.3288, 0.0339, 0.9121], ["N", 0.9788, 0.9875, 0.6456], ["O", 0.0233, 0.6614, 0.765], ["N", 0.5001, 0.2009, 0.6925], ["O", 0.668, 0.5489, 0.7086], ["O", 0.3596, 0.6757, 0.9643], ["O", 0.3147, 0.5102, 0.7511], ["O", 0.3294, 0.1589, 0.6426], ["In", 0.3634, 0.224, 0.7253], ["O", 0.3005, 0.7744, 0.7561], ["O", 0.3181, 0.883, 0.7028], ["In", 0.8203, 0.8718, 0.8908], ["O", 0.8312, 0.6573, 0.9631], ["O", 0.819, 0.6542, 0.6442], ["In", 0.501, 0.0012, 0.9196], ["O", 0.1926, 0.7311, 0.9023], ["O", 0.4948, 0.4968, 0.6432], ["N", 0.8234, 0.494, 0.9143], ["O", 0.0055, 0.3601, 0.9147], ["O", 0.3604, 0.0534, 0.7512], ["O", 0.1978, 0.0457, 0.6948], ["Ta", 0.5111, 0.1268, 0.7792], ["O", 0.6302, 0.042, 0.77], ["Ta", 0.1491, 0.3676, 0.7303], ["Ta", 0.2033, 0.8722, 0.8752], ["O", 0.1776, 0.8634, 0.6452], ["O", 0.8344, 0.1913, 0.9636], ["Ta", 0.3543, 0.0199, 0.6706], ["O", 0.5387, 0.2924, 0.8022], ["O", 0.6551, 0.8241, 0.965], ["O", 0.2243, 0.0507, 0.86], ["O", 0.1541, 0.4881, 0.6993], ["O", 0.8346, 0.3837, 0.6946], ["O", 0.0518, 0.867, 0.9075], ["In", 0.0216, 0.6637, 0.9317], ["O", 0.4832, 0.401, 0.756], ["O", 0.1413, 0.5133, 0.8106], ["Ta", 0.6601, 0.4886, 0.9339], ["O", 0.4958, 0.9957, 0.9644], ["O", 0.6454, 0.8288, 0.6426], ["In", 0.3335, 0.6325, 0.7879], ["O", 0.8507, 0.3919, 0.7958], ["Ta", 0.1683, 0.0178, 0.9377], ["In", 0.0689, 0.3643, 0.8448], ["Ta", 0.9845, 0.0244, 0.7325], ["In", 0.0113, 0.6072, 0.8108], ["Ta", 0.5919, 0.4942, 0.7935], ["O", 0.6774, 0.909, 0.825], ["O", 0.9849, 0.3243, 0.7531], ["In", 0.7182, 0.8387, 0.7863], ["O", 0.9977, 0.5009, 0.9632], ["N", 0.1693, 0.3556, 0.6457], ["In", 0.3481, 0.5435, 0.6689], ["O", 0.3884, 0.7568, 0.8243], ["O", 0.6938, 0.177, 0.9083], ["O", 0.3163, 0.1468, 0.9651], ["O", 0.071, 0.9253, 0.7517], ["O", 0.3614, 0.4062, 0.7051], ["N", 0.673, 0.3408, 0.9613], ["N", 0.6821, 0.2892, 0.7489], ["Ta", 0.8375, 0.2144, 0.7834], ["O", 0.1897, 0.3359, 0.8747], ["O", 0.4248, 0.9435, 0.869], ["Ta", 0.7187, 0.3483, 0.8362], ["Ta", 0.5162, 0.9405, 0.8335], ["O", 0.9968, 0.5279, 0.641], ["In", 0.1496, 0.1715, 0.665], ["Ta", 0.5123, 0.6939, 0.9359], ["O", 0.4756, 0.557, 0.808], ["Ta", 0.1629, 0.822, 0.7386], ["O", 0.0197, 0.1913, 0.7028], ["O", 0.3433, 0.5352, 0.9165], ["O", 0.4795, 0.0044, 0.6431], ["O", 0.175, 0.1744, 0.9165], ["O", 0.3304, 0.6847, 0.6421], ["O", 0.8636, 0.0297, 0.7627], ["In", 0.9759, 0.8162, 0.6727], ["O", 0.9478, 0.2035, 0.8124], ["O", 0.5455, 0.8402, 0.9102], ["N", 0.8647, 0.8863, 0.7043], ["O", 0.4918, 0.6888, 0.7022], ["In", 0.4829, 0.8566, 0.7259], ["O", 0.1757, 0.2077, 0.745], ["O", 0.6624, 0.0351, 0.7047], ["In", 0.7898, 0.9771, 0.671], ["O", 0.542, 0.7486, 0.7573], ["O", 0.666, 0.3247, 0.6411], ["O", 0.5696, 0.2895, 0.8615]]}, "structure_after_r2scan": {"lattice_angstrom": [[9.228, 5.328, 0.0], [-9.228, 5.328, 0.0], [0.0, 0.0, 45.186]], "sites_fractional": [["Si", 0.9986, 0.5061, 0.6059], ["Si", 0.166, 0.8345, 0.6075], ["Si", 0.9924, 0.9941, 0.6079], ["Si", 0.1673, 0.3379, 0.6073], ["Si", 0.3313, 0.67, 0.6067], ["Si", 0.3327, 0.1646, 0.6057], ["Si", 0.4984, 0.4987, 0.6061], ["Si", 0.6613, 0.8311, 0.6074], ["Si", 0.4973, 0.9982, 0.6062], ["Si", 0.6667, 0.3303, 0.6052], ["Si", 0.8281, 0.6615, 0.607], ["Si", 0.8325, 0.1645, 0.608], ["C", 0.1658, 0.6701, 0.5922], ["C", 0.3313, 0.9986, 0.5922], ["C", 0.1634, 0.1654, 0.5938], ["C", 0.333, 0.5016, 0.5927], ["C", 0.4978, 0.8337, 0.5923], ["C", 0.4981, 0.3317, 0.5923], ["C", 0.6643, 0.6655, 0.5929], ["C", 0.8296, 0.9978, 0.593], ["C", 0.6657, 0.1627, 0.5929], ["C", 0.8298, 0.499, 0.5915], ["C", 0.9968, 0.8296, 0.5937], ["C", 0.9978, 0.3341, 0.5935], ["Si", 0.167, 0.6681, 0.5509], ["Si", 0.3329, 0.9993, 0.5507], ["Si", 0.1659, 0.1666, 0.5515], ["Si", 0.3335, 0.5006, 0.551], ["Si", 0.5, 0.8338, 0.5509], ["Si", 0.4997, 0.3333, 0.5507], ["Si", 0.6666, 0.6667, 0.5511], ["Si", 0.8328, 0.9999, 0.5513], ["Si", 0.667, 0.1656, 0.551], ["Si", 0.833, 0.5004, 0.5505], ["Si", 0.9995, 0.8325, 0.5514], ["Si", 0.9996, 0.3334, 0.5514], ["C", 0.1667, 0.5, 0.5369], ["C", 0.3333, 0.8333, 0.5369], ["C", 0.1667, 1.0, 0.5369], ["C", 0.3333, 0.3333, 0.5369], ["C", 0.5, 0.6667, 0.5369], ["C", 0.5, 0.1667, 0.5369], ["C", 0.6667, 0.5, 0.5369], ["C", 0.8333, 0.8333, 0.5369], ["C", 0.6667, 1.0, 0.5369], ["C", 0.8333, 0.3333, 0.5369], ["C", 0.0, 0.6667, 0.5369], ["C", 0.0, 0.1667, 0.5369], ["Si", 0.1667, 0.5, 0.495], ["Si", 0.3333, 0.8333, 0.495], ["Si", 0.1667, 1.0, 0.495], ["Si", 0.3333, 0.3333, 0.495], ["Si", 0.5, 0.6667, 0.495], ["Si", 0.5, 0.1667, 0.495], ["Si", 0.6667, 0.5, 0.495], ["Si", 0.8333, 0.8333, 0.495], ["Si", 0.6667, 1.0, 0.495], ["Si", 0.8333, 0.3333, 0.495], ["Si", 0.0, 0.6667, 0.495], ["Si", 0.0, 0.1667, 0.495], ["C", 0.1667, 0.6667, 0.4811], ["C", 0.3333, 0.0, 0.4811], ["C", 0.1667, 0.1667, 0.4811], ["C", 0.3333, 0.5, 0.4811], ["C", 0.5, 0.8333, 0.4811], ["C", 0.5, 0.3333, 0.4811], ["C", 0.6667, 0.6667, 0.4811], ["C", 0.8333, 0.0, 0.4811], ["C", 0.6667, 0.1667, 0.4811], ["C", 0.8333, 0.5, 0.4811], ["C", 0.0, 0.8333, 0.4811], ["C", 0.0, 0.3333, 0.4811], ["Si", 0.1667, 0.6667, 0.4393], ["Si", 0.3333, 0.0, 0.4393], ["Si", 0.1667, 0.1667, 0.4393], ["Si", 0.3333, 0.5, 0.4393], ["Si", 0.5, 0.8333, 0.4393], ["Si", 0.5, 0.3333, 0.4393], ["Si", 0.6667, 0.6667, 0.4393], ["Si", 0.8333, 0.0, 0.4393], ["Si", 0.6667, 0.1667, 0.4393], ["Si", 0.8333, 0.5, 0.4393], ["Si", 0.0, 0.8333, 0.4393], ["Si", 0.0, 0.3333, 0.4393], ["C", 1.0, 0.5, 0.4255], ["C", 0.1667, 0.8333, 0.4255], ["C", 0.0, 0.0, 0.4255], ["C", 0.1667, 0.3333, 0.4255], ["C", 0.3333, 0.6667, 0.4255], ["C", 0.3333, 0.1667, 0.4255], ["C", 0.5, 0.5, 0.4255], ["C", 0.6667, 0.8333, 0.4255], ["C", 0.5, 1.0, 0.4255], ["C", 0.6667, 0.3333, 0.4255], ["C", 0.8333, 0.6667, 0.4255], ["C", 0.8333, 0.1667, 0.4255], ["Si", 1.0, 0.5, 0.3836], ["Si", 0.1667, 0.8333, 0.3836], ["Si", 0.0, 0.0, 0.3836], ["Si", 0.1667, 0.3333, 0.3836], ["Si", 0.3333, 0.6667, 0.3836], ["Si", 0.3333, 0.1667, 0.3836], ["Si", 0.5, 0.5, 0.3836], ["Si", 0.6667, 0.8333, 0.3836], ["Si", 0.5, 1.0, 0.3836], ["Si", 0.6667, 0.3333, 0.3836], ["Si", 0.8333, 0.6667, 0.3836], ["Si", 0.8333, 0.1667, 0.3836], ["C", 0.1667, 0.6667, 0.3696], ["C", 0.3333, 0.0, 0.3696], ["C", 0.1667, 0.1667, 0.3696], ["C", 0.3333, 0.5, 0.3696], ["C", 0.5, 0.8333, 0.3696], ["C", 0.5, 0.3333, 0.3696], ["C", 0.6667, 0.6667, 0.3696], ["C", 0.8333, 0.0, 0.3696], ["C", 0.6667, 0.1667, 0.3696], ["C", 0.8333, 0.5, 0.3696], ["C", 0.0, 0.8333, 0.3696], ["C", 0.0, 0.3333, 0.3696], ["H", 0.1667, 0.6667, 0.346], ["H", 0.3333, 0.0, 0.346], ["H", 0.1667, 0.1667, 0.346], ["H", 0.3333, 0.5, 0.346], ["H", 0.5, 0.8333, 0.346], ["H", 0.5, 0.3333, 0.346], ["H", 0.6667, 0.6667, 0.346], ["H", 0.8333, 0.0, 0.346], ["H", 0.6667, 0.1667, 0.346], ["H", 0.8333, 0.5, 0.346], ["H", 0.0, 0.8333, 0.346], ["H", 0.0, 0.3333, 0.346], ["Si", 0.0004, 0.4999, 0.9987], ["Si", 0.1671, 0.8354, 0.9997], ["Si", 0.0007, 0.0002, 0.9998], ["Si", 0.1681, 0.335, 0.9996], ["Si", 0.3387, 0.67, 0.9996], ["Si", 0.3331, 0.1654, 0.0007], ["Si", 0.503, 0.5028, 0.0002], ["Si", 0.667, 0.834, 0.0003], ["Si", 0.5008, 0.0005, 0.9986], ["Si", 0.6674, 0.333, 0.999], ["Si", 0.8331, 0.6654, 0.999], ["Si", 0.8343, 0.1707, 0.9988], ["C", 0.1677, 0.6673, 0.0125], ["C", 0.3332, 0.9988, 0.0142], ["C", 0.1662, 0.1675, 0.014], ["C", 0.3343, 0.5003, 0.0137], ["C", 0.5012, 0.8347, 0.0147], ["C", 0.5001, 0.3331, 0.0134], ["C", 0.6684, 0.6672, 0.0145], ["C", 0.834, 0.0019, 0.0129], ["C", 0.6663, 0.1656, 0.0138], ["C", 0.834, 0.4991, 0.014], ["C", 0.9987, 0.8321, 0.0139], ["C", 0.0012, 0.3342, 0.0136], ["Si", 0.167, 0.667, 0.0549], ["Si", 0.3338, 0.9997, 0.0555], ["Si", 0.1668, 0.1672, 0.0555], ["Si", 0.3338, 0.5003, 0.0554], ["Si", 0.5005, 0.8343, 0.0556], ["Si", 0.5005, 0.3337, 0.0553], ["Si", 0.6676, 0.6672, 0.0556], ["Si", 0.8338, 0.001, 0.0551], ["Si", 0.6669, 0.1671, 0.0552], ["Si", 0.8337, 0.5, 0.0553], ["Si", 0.9998, 0.8331, 0.0554], ["Si", 0.0004, 0.3339, 0.0552], ["C", 0.1667, 0.5, 0.0695], ["C", 0.3333, 0.8333, 0.0695], ["C", 0.1667, 1.0, 0.0695], ["C", 0.3333, 0.3333, 0.0695], ["C", 0.5, 0.6667, 0.0695], ["C", 0.5, 0.1667, 0.0695], ["C", 0.6667, 0.5, 0.0695], ["C", 0.8333, 0.8333, 0.0695], ["C", 0.6667, 1.0, 0.0695], ["C", 0.8333, 0.3333, 0.0695], ["C", 0.0, 0.6667, 0.0695], ["C", 0.0, 0.1667, 0.0695], ["Si", 0.1667, 0.5, 0.1114], ["Si", 0.3333, 0.8333, 0.1114], ["Si", 0.1667, 1.0, 0.1114], ["Si", 0.3333, 0.3333, 0.1114], ["Si", 0.5, 0.6667, 0.1114], ["Si", 0.5, 0.1667, 0.1114], ["Si", 0.6667, 0.5, 0.1114], ["Si", 0.8333, 0.8333, 0.1114], ["Si", 0.6667, 1.0, 0.1114], ["Si", 0.8333, 0.3333, 0.1114], ["Si", 0.0, 0.6667, 0.1114], ["Si", 0.0, 0.1667, 0.1114], ["C", 0.1667, 0.6667, 0.1254], ["C", 0.3333, 0.0, 0.1254], ["C", 0.1667, 0.1667, 0.1254], ["C", 0.3333, 0.5, 0.1254], ["C", 0.5, 0.8333, 0.1254], ["C", 0.5, 0.3333, 0.1254], ["C", 0.6667, 0.6667, 0.1254], ["C", 0.8333, 0.0, 0.1254], ["C", 0.6667, 0.1667, 0.1254], ["C", 0.8333, 0.5, 0.1254], ["C", 0.0, 0.8333, 0.1254], ["C", 0.0, 0.3333, 0.1254], ["Si", 0.1667, 0.6667, 0.1672], ["Si", 0.3333, 0.0, 0.1672], ["Si", 0.1667, 0.1667, 0.1672], ["Si", 0.3333, 0.5, 0.1672], ["Si", 0.5, 0.8333, 0.1672], ["Si", 0.5, 0.3333, 0.1672], ["Si", 0.6667, 0.6667, 0.1672], ["Si", 0.8333, 0.0, 0.1672], ["Si", 0.6667, 0.1667, 0.1672], ["Si", 0.8333, 0.5, 0.1672], ["Si", 0.0, 0.8333, 0.1672], ["Si", 0.0, 0.3333, 0.1672], ["C", 1.0, 0.5, 0.181], ["C", 0.1667, 0.8333, 0.181], ["C", 0.0, 0.0, 0.181], ["C", 0.1667, 0.3333, 0.181], ["C", 0.3333, 0.6667, 0.181], ["C", 0.3333, 0.1667, 0.181], ["C", 0.5, 0.5, 0.181], ["C", 0.6667, 0.8333, 0.181], ["C", 0.5, 1.0, 0.181], ["C", 0.6667, 0.3333, 0.181], ["C", 0.8333, 0.6667, 0.181], ["C", 0.8333, 0.1667, 0.181], ["Si", 1.0, 0.5, 0.2229], ["Si", 0.1667, 0.8333, 0.2229], ["Si", 0.0, 0.0, 0.2229], ["Si", 0.1667, 0.3333, 0.2229], ["Si", 0.3333, 0.6667, 0.2229], ["Si", 0.3333, 0.1667, 0.2229], ["Si", 0.5, 0.5, 0.2229], ["Si", 0.6667, 0.8333, 0.2229], ["Si", 0.5, 1.0, 0.2229], ["Si", 0.6667, 0.3333, 0.2229], ["Si", 0.8333, 0.6667, 0.2229], ["Si", 0.8333, 0.1667, 0.2229], ["C", 0.1667, 0.6667, 0.2368], ["C", 0.3333, 0.0, 0.2368], ["C", 0.1667, 0.1667, 0.2368], ["C", 0.3333, 0.5, 0.2368], ["C", 0.5, 0.8333, 0.2368], ["C", 0.5, 0.3333, 0.2368], ["C", 0.6667, 0.6667, 0.2368], ["C", 0.8333, 0.0, 0.2368], ["C", 0.6667, 0.1667, 0.2368], ["C", 0.8333, 0.5, 0.2368], ["C", 0.0, 0.8333, 0.2368], ["C", 0.0, 0.3333, 0.2368], ["H", 0.1667, 0.6667, 0.2605], ["H", 0.3333, 0.0, 0.2605], ["H", 0.1667, 0.1667, 0.2605], ["H", 0.3333, 0.5, 0.2605], ["H", 0.5, 0.8333, 0.2605], ["H", 0.5, 0.3333, 0.2605], ["H", 0.6667, 0.6667, 0.2605], ["H", 0.8333, 0.0, 0.2605], ["H", 0.6667, 0.1667, 0.2605], ["H", 0.8333, 0.5, 0.2605], ["H", 0.0, 0.8333, 0.2605], ["H", 0.0, 0.3333, 0.2605], ["O", 0.894, 0.4077, 0.854], ["Ta", 0.6777, 0.2054, 0.7083], ["Ta", 0.1764, 0.3544, 0.9212], ["Ta", 0.8153, 0.3149, 0.9334], ["In", 0.8148, 0.531, 0.7402], ["In", 0.344, 0.2323, 0.8796], ["O", 0.0125, 0.9978, 0.9639], ["In", 0.6455, 0.4556, 0.6668], ["O", 0.1578, 0.8431, 0.9632], ["O", 0.457, 0.9641, 0.7975], ["O", 0.9976, 0.667, 0.7087], ["In", 0.9999, 0.3703, 0.6656], ["O", 0.6557, 0.6569, 0.9168], ["O", 0.0862, 0.7487, 0.8426], ["O", 0.7608, 0.5134, 0.819], ["O", 0.8399, 0.1625, 0.6448], ["O", 0.4842, 0.3484, 0.914], ["O", 0.6421, 0.1176, 0.8377], ["N", 0.7088, 0.6379, 0.767], ["O", 0.1679, 0.3383, 0.9633], ["Ta", 0.5378, 0.5806, 0.7332], ["O", 0.5163, 0.5145, 0.9642], ["O", 0.3186, 0.0233, 0.9117], ["N", 0.9797, 0.9802, 0.6459], ["O", 0.008, 0.6285, 0.7681], ["N", 0.5036, 0.1905, 0.6908], ["O", 0.6721, 0.5465, 0.7079], ["O", 0.3598, 0.6755, 0.9642], ["O", 0.34, 0.5069, 0.7527], ["O", 0.3291, 0.1509, 0.6424], ["In", 0.3927, 0.2069, 0.7285], ["O", 0.29, 0.7279, 0.7548], ["O", 0.3053, 0.8634, 0.7023], ["In", 0.8238, 0.8646, 0.8921], ["O", 0.8289, 0.6526, 0.9631], ["O", 0.817, 0.6481, 0.6438], ["In", 0.4932, 0.9958, 0.9184], ["O", 0.1711, 0.72, 0.9027], ["O", 0.4972, 0.4914, 0.6428], ["N", 0.8141, 0.4841, 0.9144], ["O", 0.0028, 0.3478, 0.9111], ["O", 0.4662, 0.062, 0.7468], ["O", 0.1994, 0.0399, 0.6944], ["Ta", 0.6018, 0.1473, 0.7791], ["O", 0.7293, 0.0662, 0.7763], ["Ta", 0.1856, 0.3605, 0.7279], ["Ta", 0.1943, 0.8626, 0.8745], ["O", 0.1748, 0.8551, 0.6448], ["O", 0.8356, 0.1883, 0.9631], ["Ta", 0.3502, 0.0082, 0.6707], ["O", 0.552, 0.2694, 0.8025], ["O", 0.6567, 0.8226, 0.9647], ["O", 0.2114, 0.0401, 0.8604], ["O", 0.1638, 0.4785, 0.6999], ["O", 0.8338, 0.3582, 0.6913], ["O", 0.0359, 0.863, 0.9089], ["In", 0.0071, 0.6623, 0.9332], ["O", 0.5037, 0.3932, 0.7559], ["O", 0.0941, 0.4463, 0.8099], ["Ta", 0.6472, 0.4781, 0.9336], ["O", 0.4966, 0.996, 0.9636], ["O", 0.6473, 0.8246, 0.6429], ["In", 0.3076, 0.5824, 0.7921], ["O", 0.81, 0.3061, 0.7986], ["Ta", 0.1677, 0.0131, 0.9385], ["In", 0.0506, 0.3461, 0.8544], ["Ta", 0.0266, 0.0136, 0.7316], ["In", 0.9886, 0.5738, 0.8156], ["Ta", 0.5915, 0.4751, 0.7943], ["O", 0.6454, 0.8569, 0.8235], ["O", 0.0447, 0.3309, 0.757], ["In", 0.737, 0.8491, 0.7836], ["O", 0.9941, 0.4943, 0.9625], ["N", 0.1748, 0.3517, 0.6458], ["In", 0.3568, 0.542, 0.668], ["O", 0.3385, 0.7121, 0.8264], ["O", 0.6873, 0.1758, 0.9078], ["O", 0.3162, 0.1466, 0.965], ["O", 0.1259, 0.9155, 0.7481], ["O", 0.3736, 0.3984, 0.7059], ["N", 0.6734, 0.3366, 0.9613], ["N", 0.7049, 0.3008, 0.7455], ["Ta", 0.9246, 0.2189, 0.7892], ["O", 0.2119, 0.3403, 0.8758], ["O", 0.3979, 0.9164, 0.8673], ["Ta", 0.6955, 0.3124, 0.8401], ["Ta", 0.4965, 0.8976, 0.8324], ["O", 0.9988, 0.5257, 0.641], ["In", 0.1541, 0.1654, 0.6643], ["Ta", 0.5113, 0.6934, 0.9364], ["O", 0.461, 0.5187, 0.8095], ["Ta", 0.1428, 0.7561, 0.7383], ["O", 0.0397, 0.1805, 0.7051], ["O", 0.3438, 0.5297, 0.9175], ["O", 0.4765, 0.9964, 0.643], ["O", 0.1699, 0.1709, 0.9174], ["O", 0.3282, 0.6788, 0.642], ["O", 0.9333, 0.0263, 0.7671], ["In", 0.9773, 0.8031, 0.6719], ["O", 0.968, 0.1686, 0.8245], ["O", 0.5415, 0.836, 0.9099], ["N", 0.8823, 0.8806, 0.7058], ["O", 0.4932, 0.68, 0.7019], ["In", 0.4743, 0.8478, 0.7254], ["O", 0.2101, 0.1993, 0.7455], ["O", 0.6678, 0.0205, 0.7052], ["In", 0.7947, 0.9656, 0.6721], ["O", 0.5708, 0.7645, 0.7531], ["O", 0.6679, 0.32, 0.6405], ["O", 0.5523, 0.317, 0.8604]]}, "definitions": "The barrier for holes is the channel's valence edge less the insulator's, and that for electrons is the insulator's conduction edge less the channel's. By our own rule, the glass's valence edge passes over one filled level for every 20 anions, which in oxides usually puts it 0.2 to 0.7 eV under the highest, and with nitrogen can put it further. Its conduction edge passes over up to as many empty levels that are spread over fewer than ten atoms.", "notes_on_the_results": {"known_limit": "Against 12 measured cases on GaN and SiC, ten of this method's conduction edges were within about 0.8 eV, as often high as low. MgO's was about 3 eV too low, and that of an oxide of Al and Ti 1.5 eV too high. So a change in the barrier for electrons between insulators was no better than predicting none. "}, "run_times": ["r²SCAN and HSE06 on the channel's crystal (8 atoms): 8 s on 16 vCPUs (Intel Xeon).", "melt, quench and vibrations of the glass with PET-MAD, 6 runs (105 atoms): 2,092 to 3,277 s each on 4 vCPUs (AMD EPYC).", "r²SCAN relaxation of the glass in the DFT code, 6 runs (105 atoms): 277 to 630 s each on 16 vCPUs (AMD EPYC, Intel Xeon).", "levels of the glass in the DFT code, once with HSE06 and twice with dielectric-dependent PBE0, 6 runs (105 atoms): 252 to 620 s each on 16 vCPUs (AMD EPYC, Intel Xeon).", "melt and quench of the insulator on the channel with PET-MAD, 10 runs (278 atoms): 960 to 1,869 s each on 16 vCPUs (AMD EPYC, Intel Xeon).", "r²SCAN relaxation of the stack in the DFT code, 10 runs (374 atoms): 170 to 599 s each on 16 vCPUs (AMD EPYC, Intel Xeon)."]}